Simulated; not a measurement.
{"subject": "Diffusion of one Pd adatom at a B step (with a triangular microfacet) of Cu(111)", "series": ["Adatoms at a B step (with a triangular microfacet) of Cu(111), in which the adatom changes", "Pd adatoms at a B step (with a triangular microfacet) of metals' close-packed faces, in which the substrate's metal changes"], "substrate": "The cell has Cu₉₆ and one adatom, in 10.07 × 11.81 Å at 90°, and is 24.2 Å high. It was cut from the fcc crystal (a = 3.561 Å in r²SCAN+rVV10), with close-packed rows along x, and its lowest 48 atoms are held. The slab is the vicinal (3 3 2) face, whose straight steps have no kinks and lie only five or six rows apart. The clean slab was relaxed in each semilocal method, also from one random shake, which found nothing lower by over 0.02 eV. No other reconstruction was tried, whatever the real face does.", "method": {"r²SCAN+rVV10": "Plane-wave PAW in the DFT code, with a cutoff of 450 eV (the middle of a smooth one), 3 × 3 k-points centred on Γ, Gaussian smearing of 0.15 eV extrapolated to zero, and a dipole correction. Sites and saddles were run without spin, unless a test of each found a lower magnetic state. Each site and saddle is converged to 0.03 eV/Å on DFT's own forces, and each saddle's DFT curvature along its path is negative or nearly zero, unless a doubt says otherwise. Forces had an SCF tolerance of 1e-6 eV an atom, which is looser than the default. Each energy had the default, and the program's search for lower electronic states.", "PBEsol": "Converged in the same way at its own lattice constant (+0.1%), with a cutoff of 420 eV. Its points began at r²SCAN+rVV10's, and it had no search of its own for other sites or paths.", "RPBE": "Converged in the same way at its own lattice constant (+3.2%), with a cutoff of 420 eV. r²SCAN+rVV10's points didn't give its barriers, so it had a search of its own, from those paths.", "search": "The learned potential PET-MAD-S v1.6.0, corrected to this case's 24 r²SCAN+rVV10 points, proposed the structures. From 17 unlike places it found 7 sites and traced 4 paths between sites, and 4 exchanges with one surface atom, of which DFT followed the lowest if it came within about 0.6 eV of the hops. Every energy here is DFT's, but which sites a saddle joins, and the stability of each point in other directions, rest on that corrected potential.", "left_out": "The energies have no zero-point or thermal part, and no spin–orbit coupling. The cell is neutral, and the surface has no defects but those named."}, "known_errors": ["Against 5 measured barriers along steps, r²SCAN+rVV10's median error is 35% (0.27 eV), and against 10 measured Ehrlich–Schwoebel barriers it is 0.15 eV (120% of their mean size), with 0.68 eV the worst. PBEsol's are 39% and 136%, and RPBE's 30% and 98%. Always guessing the median measured value would err by 18% and 0.05 eV (44%), so both miss our marks. It was noticed afterwards that one measured descent probably counts from a trap at the step's brink. Counted so, r²SCAN+rVV10's median error falls to 0.10 eV (85%), which still misses. Real steps have kinks, at which descent can be easier. On flat faces, mostly of metals, r²SCAN+rVV10's barriers have a median error of 26% against 87 measurements, which misses our mark of 20%.", "Against 26 measured adsorption energies of metal atoms, nearly all on metals, r²SCAN+rVV10's median error is 26% (0.53 eV; always guessing the measured median gives 15%), and it binds too strongly in 21. That misses our mark of 10%.", "A harder search from other starts, begun on another potential, was made for 7 random cases of this sort (1 slower one had not ended, and may do worse). It changed none of 27 barriers by over 0.03 eV, and 1 more had a value in only one of the searches. Rearranged structures are only met by chance, and it met one over 0.1 eV below the usual search's lowest in none of those cases.", "In 4 random cases at steps, one more layer with a finer k-mesh and more vacuum changed barriers by a mean of 0.02 eV (4% of their mean size) and at most 0.05 eV, and adsorption energies by a mean of 0.01 eV (1% or less of their mean size) and at most 0.01 eV. It changed one case's Ehrlich–Schwoebel barriers by more, from +0.09 to -0.06 eV by a hop, and from -0.07 to -0.16 by exchange. Wider terraces weren't tried. "], "meanings": "An adsorption energy is from the clean slab and the free atom, and is negative where the atom binds. The terrace's hop runs along the step, between the first and second rows behind the edge's own. A barrier for descending counts from the lowest site at the brink, or from the terrace's if the brink has none. An Ehrlich–Schwoebel barrier is the descent's saddle less that of the terrace's hop. In an exchange the adatom takes the place of an atom of the edge, and pushes it out to the step's foot. Exchange on the terrace and along the foot isn't covered, though on some (100) faces it is the terrace's easier move.", "energies_eV": {"barrier for hopping on the terrace": {"r²SCAN+rVV10": 0.041, "PBEsol": 0.044, "RPBE": 0.039}, "barrier for hopping along the step's foot": {"r²SCAN+rVV10": 0.401, "PBEsol": 0.412, "RPBE": 0.346}, "barrier for descending by a hop": {"r²SCAN+rVV10": 0.769, "PBEsol": 0.784, "RPBE": 0.622}, "Ehrlich–Schwoebel barrier, by a hop": {"r²SCAN+rVV10": 0.72, "PBEsol": 0.715, "RPBE": 0.542}, "barrier for descending by exchange": {"r²SCAN+rVV10": 0.098, "PBEsol": 0.102, "RPBE": 0.119}, "Ehrlich–Schwoebel barrier, by exchange": {"r²SCAN+rVV10": 0.048, "PBEsol": 0.033, "RPBE": 0.039}, "energy at the step's foot, from the terrace": {"r²SCAN+rVV10": -0.875, "PBEsol": -0.88, "RPBE": -0.658}, "adsorption energy at the step's foot": {"r²SCAN+rVV10": -4.432, "PBEsol": -4.365, "RPBE": -3.177}}, "agreement_between_methods": ["The barrier for hopping along the step's foot spans 0.066 eV among these 3 methods, or 17% of their mean size.", "The adsorption energy at the step's foot spans 1.255 eV among these 3 methods, or 31% of their mean size.", "Of descent by a hop and descent by exchange, descent by exchange is lower in r²SCAN+rVV10, PBEsol and RPBE.", "They agree on the sign of each energy that more than one of them gives."], "rates_per_second": {"about": "At 25, 100, 250 and 400 °C, for crossing one copy of that saddle from the site that its barrier counts from, by transition-state theory with no tunnelling or recrossing. Every method takes r²SCAN+rVV10's prefactors, which treat the adatom alone, on a held slab, as a quantum harmonic oscillator. The prefactors haven't been checked against measurements, and an error of 0.1 eV in a barrier changes a rate 49-fold at 25 °C and 5.6-fold at 400 °C.", "hopping on the terrace": {"prefactor": "1.8e12, 1.8e12, 1.8e12, 1.8e12 (from vibrations of 2.2, 2.4 and 5.1 THz at the site, and 2.9 and 5.1 THz across the saddle)", "note": "The barrier is under 3 kT from 25 °C in r²SCAN+rVV10, PBEsol and RPBE. The motion is then no longer by separate hops, and the rate is only a scale.", "r²SCAN+rVV10": "3.6e11, 5.0e11, 7.2e11, 8.8e11", "PBEsol": "3.2e11, 4.5e11, 6.7e11, 8.3e11", "RPBE": "3.9e11, 5.3e11, 7.5e11, 9.1e11", "fastest_over_slowest": "1.2, 1.2, 1.1, 1.1"}, "hopping along the step's foot": {"prefactor": "2.0e12, 2.0e12, 2.0e12, 2.0e12 (from vibrations of 2.4, 3.6 and 4.5 THz at the site, and 4.3 and 4.6 THz across the saddle)", "r²SCAN+rVV10": "3.3e5, 7.6e6, 2.7e8, 2.0e9", "PBEsol": "2.2e5, 5.4e6, 2.1e8, 1.6e9", "RPBE": "2.8e6, 4.2e7, 9.2e8, 5.1e9", "fastest_over_slowest": "13, 7.8, 4.3, 3.1"}, "descending by a hop": {"prefactor": "1.1e12, 1.1e12, 1.1e12, 1.1e12 (from vibrations of 1.0, 3.2 and 5.2 THz at the site, and 3.2 and 4.8 THz across the saddle)", "r²SCAN+rVV10": "1.1e-1, 4.5e1, 4.3e4, 1.9e6", "PBEsol": "6.2e-2, 2.8e1, 3.1e4, 1.5e6", "RPBE": "3.4e1, 4.4e3, 1.1e6, 2.4e7", "fastest_over_slowest": "5.5e2, 1.5e2, 36, 16"}, "descending by exchange": {"prefactor": "1.8e12, 1.8e12, 1.8e12, 1.8e12 (assumed to be that for hopping on the terrace, so these rates may be tenfold off or more)", "note": "The barrier is under 3 kT from 250 °C in r²SCAN+rVV10, PBEsol and RPBE. The motion is then no longer by separate hops, and the rate is only a scale.", "r²SCAN+rVV10": "3.9e10, 8.4e10, 2.0e11, 3.3e11", "PBEsol": "3.4e10, 7.5e10, 1.9e11, 3.1e11", "RPBE": "1.7e10, 4.4e10, 1.3e11, 2.3e11", "fastest_over_slowest": "2.3, 1.9, 1.6, 1.4"}}, "sites_and_saddles_in_r²SCAN+rVV10": {"terrace site": {"nearest_neighbours_A": "2 Cu at 2.43, 1 Cu at 2.44", "distance_beyond_the_edge's_row_A": -2.81, "height_over_the_edge's_row_A": 1.97, "most_displaced_atom_of_the_slab": "Cu, by 0.07 Å", "adatom's_Bader_charge_e": -0.21, "adatom's_Hirshfeld_moment_muB": 0.0, "change_in_the_work_function_eV": -0.19, "atoms_around_the_adatom_A": "Pd 0.00 0.00 0.00; Cu 1.31 1.02 -1.77; Cu -1.32 1.02 -1.77; Cu 0.00 -1.17 -2.14; Cu 0.00 3.07 -1.41; Cu 2.50 -1.13 -2.09; Cu -2.51 -1.13 -2.09; Cu 1.26 -0.05 -4.00; Cu -1.26 -0.05 -4.01"}, "saddle on the terrace": {"energy_over_the_terrace_site_eV": 0.041, "nearest_neighbours_A": "1 Cu at 2.39, 1 Cu at 2.40, 1 Cu at 2.63", "distance_beyond_the_edge's_row_A": -3.3, "height_over_the_edge's_row_A": 1.96, "most_displaced_atom_of_the_slab": "Cu, by 0.14 Å", "adatom's_Bader_charge_e": -0.21, "adatom's_Hirshfeld_moment_muB": 0.0, "change_in_the_work_function_eV": -0.18, "adatom's_rough_share_of_the_motion_along_the_path": 0.9, "atoms_around_the_adatom_A": "Pd 0.00 0.00 0.00; Cu -0.86 -0.71 -2.12; Cu 0.51 1.59 -1.72; Cu 1.67 -0.63 -1.93; Cu -1.99 1.43 -1.56; Cu 0.44 -2.79 -2.38; Cu 2.99 1.50 -1.64; Cu -0.80 3.62 -1.35; Cu -3.34 -0.65 -2.02; Cu 0.45 0.44 -3.91"}, "site at the brink": {"energy_over_the_terrace_site_eV": -0.008, "nearest_neighbours_A": "1 Cu at 2.38, 1 Cu at 2.39, 1 Cu at 2.68, 1 Cu at 2.74", "distance_beyond_the_edge's_row_A": -0.98, "height_over_the_edge's_row_A": 1.89, "most_displaced_atom_of_the_slab": "Cu, by 0.20 Å", "adatom's_Bader_charge_e": -0.25, "adatom's_Hirshfeld_moment_muB": 0.0, "change_in_the_work_function_eV": -0.16, "atoms_around_the_adatom_A": "Pd 0.00 0.00 0.00; Cu -0.64 -0.90 -2.11; Cu 0.74 1.47 -1.73; Cu -1.76 1.23 -1.60; Cu 1.84 -0.78 -1.88; Cu -3.13 -0.83 -1.99; Cu 0.65 -2.96 -2.36; Cu 3.20 1.32 -1.68; Cu 0.65 0.32 -3.88"}, "saddle of the descent by a hop": {"energy_over_the_terrace_site_eV": 0.761, "nearest_neighbours_A": "2 Cu at 2.36", "distance_beyond_the_edge's_row_A": 0.96, "height_over_the_edge's_row_A": 1.67, "most_displaced_atom_of_the_slab": "Cu, by 0.10 Å", "adatom's_Bader_charge_e": -0.17, "adatom's_Hirshfeld_moment_muB": 0.0, "change_in_the_work_function_eV": -0.11, "adatom's_rough_share_of_the_motion_along_the_path": 0.96, "atoms_around_the_adatom_A": "Pd 0.00 0.00 0.00; Cu 1.36 -0.65 -1.82; Cu -1.35 -0.65 -1.83; Cu 0.00 -2.72 -2.07; Cu 0.00 0.53 -3.53; Cu -3.80 -0.65 -1.81; Cu 3.80 -0.65 -1.81"}, "saddle of the descent by exchange": {"energy_over_the_terrace_site_eV": 0.09, "nearest_neighbours_A": "1 Cu at 2.38, 1 Cu at 2.42, 1 Cu at 2.53, 1 Cu at 2.75", "distance_beyond_the_edge's_row_A": -0.8, "height_over_the_edge's_row_A": 1.7, "most_displaced_atom_of_the_slab": "Cu, by 0.72 Å", "adatom's_Bader_charge_e": -0.27, "adatom's_Hirshfeld_moment_muB": 0.0, "change_in_the_work_function_eV": -0.13, "adatom's_rough_share_of_the_motion_along_the_path": 0.3, "atoms_around_the_adatom_A": "Pd 0.00 0.00 0.00; Cu -0.33 1.80 -1.52; Cu 1.03 -1.12 -1.88; Cu -1.49 -1.01 -1.78; Cu 2.08 1.04 -1.47; Cu -2.73 1.11 -1.51; Cu -0.27 0.15 -3.65; Cu -0.27 -3.18 -2.21; Cu 3.51 -1.03 -1.83"}, "site at the step's foot": {"energy_over_the_terrace_site_eV": -0.875, "nearest_neighbours_A": "1 Cu at 2.49, 2 Cu at 2.52, 2 Cu at 2.54", "distance_beyond_the_edge's_row_A": 2.23, "height_over_the_edge's_row_A": 0.07, "most_displaced_atom_of_the_slab": "Cu, by 0.08 Å", "adatom's_Bader_charge_e": -0.28, "adatom's_Hirshfeld_moment_muB": 0.0, "change_in_the_work_function_eV": -0.03, "atoms_around_the_adatom_A": "Pd 0.00 0.00 0.00; Cu 0.00 -1.02 -2.27; Cu 1.28 1.14 -1.85; Cu -1.28 1.14 -1.85; Cu -1.26 -2.17 -0.42; Cu 1.26 -2.17 -0.42; Cu 2.52 -0.99 -2.19; Cu -2.52 -0.99 -2.19; Cu 0.00 3.25 -1.47"}, "saddle along the step's foot": {"energy_over_the_terrace_site_eV": -0.474, "nearest_neighbours_A": "1 Cu at 2.38, 1 Cu at 2.39, 2 Cu at 2.65", "distance_beyond_the_edge's_row_A": 2.2, "height_over_the_edge's_row_A": 0.07, "most_displaced_atom_of_the_slab": "Cu, by 0.21 Å", "adatom's_Bader_charge_e": -0.24, "adatom's_Hirshfeld_moment_muB": 0.0, "change_in_the_work_function_eV": -0.04, "adatom's_rough_share_of_the_motion_along_the_path": 0.91, "atoms_around_the_adatom_A": "Pd 0.00 0.00 0.00; Cu 0.00 1.27 -2.01; Cu 0.00 -2.35 -0.40; Cu -1.23 -0.95 -2.15; Cu 1.23 -0.95 -2.15; Cu -2.50 1.15 -1.79; Cu 2.50 1.15 -1.79; Cu -2.48 -2.14 -0.41; Cu 2.48 -2.14 -0.41; Cu -1.27 3.30 -1.49; Cu 1.27 3.30 -1.49; Cu 0.00 -3.18 -2.65; Cu 0.00 0.05 -4.14"}}, "clean_surface": {"work_function_eV": {"r²SCAN+rVV10": 4.74, "PBEsol": 4.77, "RPBE": 4.43}}, "free_atom": {"moment_muB": {"r²SCAN+rVV10": 0.0, "PBEsol": 0.0, "RPBE": 0.0}}, "run_times": ["r²SCAN+rVV10 relaxation of a bulk metal in the DFT code (1 atoms): 8 s on 8 vCPUs (AMD EPYC).", "r²SCAN+rVV10 relaxation of a clean slab (96 atoms): 491 s on 16 vCPUs (AMD EPYC).", "search for sites and paths on the learned potential PET-MAD-S v1.6.0 (97 atoms): 335 s on 8 vCPUs (AMD EPYC).", "r²SCAN+rVV10 single points that steer the search in the DFT code, 6 runs (97 atoms): 253 to 718 s each on 16 vCPUs (AMD EPYC, AMD EPYC 9755, Intel Xeon).", "search for sites and paths on the learned potential PET-MAD-S v1.6.0, corrected to the DFT points so far, 6 runs (97 atoms): 244 to 554 s each on 8 vCPUs (AMD EPYC, Intel Xeon).", "r²SCAN+rVV10 points that settle a minimum, and its search for lower states, in the DFT code, 4 runs (97 atoms): 881 to 2,183 s each on 16 vCPUs (AMD EPYC, Intel Xeon).", "r²SCAN+rVV10 points that settle a saddle, and its search for lower states, in the DFT code, 4 runs (97 atoms): 646 to 1,000 s each on 16 vCPUs (AMD EPYC, Intel Xeon).", "r²SCAN+rVV10 single point of a clean slab, with the search for lower states, in the DFT code (96 atoms): 538 s on 16 vCPUs (AMD EPYC).", "r²SCAN+rVV10 states of a free atom in the DFT code (1 atoms): 108 s on 8 vCPUs (AMD EPYC).", "r²SCAN+rVV10 single points for the adatom's vibrations in the DFT code, 6 runs (97 atoms): 398 to 636 s each on 16 vCPUs (AMD EPYC, AMD EPYC 9755).", "PBEsol relaxation of a bulk metal in the DFT code (1 atoms): 7 s on 8 vCPUs (AMD EPYC).", "PBEsol relaxation of a clean slab, 2 runs (96 atoms): 31 to 380 s each on 16 vCPUs (AMD EPYC).", "PBEsol single point of a clean slab, with the search for lower states, in the DFT code (96 atoms): 314 s on 16 vCPUs (AMD EPYC).", "PBEsol states of a free atom in the DFT code (1 atoms): 14 s on 8 vCPUs (AMD EPYC).", "PBEsol points that settle a minimum, and its search for lower states, in the DFT code, 3 runs (97 atoms): 515 to 1,572 s each on 16 vCPUs (AMD EPYC, Intel Xeon).", "PBEsol points that settle a saddle, and its search for lower states, in the DFT code, 4 runs (97 atoms): 524 to 1,992 s each on 16 vCPUs (AMD EPYC, Intel Xeon).", "RPBE relaxation of a bulk metal in the DFT code (1 atoms): 6 s on 8 vCPUs (AMD EPYC).", "RPBE relaxation of a clean slab, 2 runs (96 atoms): 41 to 372 s each on 16 vCPUs (AMD EPYC).", "RPBE single point of a clean slab, with the search for lower states, in the DFT code (96 atoms): 398 s on 16 vCPUs (AMD EPYC).", "RPBE states of a free atom in the DFT code (1 atoms): 18 s on 8 vCPUs (AMD EPYC).", "RPBE points that settle a minimum, and its search for lower states, in the DFT code, 5 runs (97 atoms): 384 to 1,026 s each on 16 vCPUs (AMD EPYC, Intel Xeon).", "RPBE points that settle a saddle, and its search for lower states, in the DFT code, 4 runs (97 atoms): 497 to 1,502 s each on 16 vCPUs (AMD EPYC, Intel Xeon).", "RPBE single points that steer the search in the DFT code, 3 runs (97 atoms): 80 to 355 s each on 16 vCPUs (AMD EPYC 9755, Intel Xeon, Intel Xeon 6975P-C)."]}